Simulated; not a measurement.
{"formula": "Sc5Ir4Cu", "space_group": "P4/mmm", "property": "electric field gradients and quadrupole couplings", "method": {"name": "r²SCAN", "program": "dft", "known_error": "These runs use's own PAW data, which differ from the ground state's."}, "notes": ["The gradients are for atoms at rest. Vzz is the tensor's principal value of largest size. A coupling is the size of eQVzz/h, for the isotope's tabulated quadrupole moment Q (Stone, IAEA, INDC(NDS)-0833, 2021). A site's number counts its element's sites in the structure's order.", "Spin–orbit coupling is left out, which can move the gradients at and beside Ir. In our tests it moved some heavy elements' by next to nothing, and Bi's in Bi₂Se₃ by over half."], "caution": "Some of these results are doubtful; see the notes after them.", "structure": {"cell": {"a": 3.174, "c": 16.556}, "sites": [["Sc", "1a", 0, 0, 0], ["Sc", "2g", 0, 0, 0.1982], ["Sc", "2g", 0, 0, 0.397], ["Ir", "2h", 0.5, 0.5, 0.0992], ["Ir", "2h", 0.5, 0.5, 0.2991], ["Cu", "1d", 0.5, 0.5, 0.5]], "relaxed_in": "r²SCAN", "starting_structure": "a calculated one from the Alexandria database"}, "values": {"sites": {"Sc1": {"Vzz_1e21_V_per_m2": -0.68, "asymmetry": 0.0, "isotope": "45Sc", "quadrupole_coupling_size_MHz": 3.62, "highest_NQR_line_MHz": 0.776}, "Sc2": {"Vzz_1e21_V_per_m2": -0.79, "asymmetry": 0.0, "isotope": "45Sc", "quadrupole_coupling_size_MHz": 4.22, "highest_NQR_line_MHz": 0.905}, "Sc3": {"Vzz_1e21_V_per_m2": -1.03, "asymmetry": 0.0, "isotope": "45Sc", "quadrupole_coupling_size_MHz": 5.46, "highest_NQR_line_MHz": 1.17}, "Ir1": {"Vzz_1e21_V_per_m2": 6.4, "asymmetry": 0.0, "Vzz_axis": "along c", "isotope": "191Ir", "quadrupole_coupling_size_MHz": 126, "highest_NQR_line_MHz": 63.1}, "Ir2": {"Vzz_1e21_V_per_m2": 5.69, "asymmetry": 0.0, "Vzz_axis": "along c", "isotope": "191Ir", "quadrupole_coupling_size_MHz": 112, "highest_NQR_line_MHz": 56.1}, "Cu": {"Vzz_1e21_V_per_m2": 0.53, "asymmetry": 0.0, "isotope": "63Cu", "quadrupole_coupling_size_MHz": 2.8, "highest_NQR_line_MHz": 1.4}}}, "ground_state": {"method": "r²SCAN", "program": "dft", "energy_above_hull_meV_per_atom": 6, "magnetic_order": "none"}, "notes_on_the_results": {"notes": ["By Löwdin's projections in the DFT code, Ir1's d orbitals hold 8.12 electrons, and dxy + dx²−y² − (dxz + dyz)/2 − dz² is −0.04, with z along the axis of Vzz; Ir2's d orbitals hold 8.12 electrons, and dxy + dx²−y² − (dxz + dyz)/2 − dz² is −0.06, with z along the axis of Vzz. These counts move charge from anions to cations, so they compare only between sites with like neighbours, and to about 0.03 electron. A positive imbalance makes Vzz more positive, but uneven p orbitals, which aren't counted, often outweigh it.", "The gradient at Ir1 and Ir2 is less sure than the known error says.", "At Sc1, Sc2, Sc3 and Cu, a coarser mesh of k-points may change the gradient by up to a quarter, or by 0.04 × 10²¹ V/m² where it is small."]}, "run_times": {"this_property": ["r²SCAN single point with electric field gradients (10 atoms, 2,352 k-points): 2.5 min on 4 vCPUs (Intel Xeon).", "r²SCAN single point with electric field gradients on a coarser k-mesh as a check (10 atoms, 1,176 k-points): 98 s on 4 vCPUs (Intel Xeon).", "r²SCAN single point (10 atoms, 484 k-points): 28 s on 4 vCPUs (AMD EPYC).", "Together these used 19 vCPU-minutes."]}}